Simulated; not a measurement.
{"material": "amorphous Al₇₉Na₂₁ oxide", "family": "silicate glasses and oxynitrides", "design": {"base": "Al", "second": "Na", "second_percent": 21, "third": null, "third_percent": 0, "fourth": null, "fourth_percent": 0, "nitrogen": 0}, "nominal_atomic_percent": {"Al": 34.5, "Na": 9.17, "O": 56.33}, "method": "One cell of this glass, which learned potentials quenched from the melt and DFT then relaxed. One cell's values scatter about the glass's. Springs kept the hot anions from pairing. So fast a quench leaves more disorder than a real glass has, and the composition may really crystallise or unmix. VASP then calculated the cells in r²SCAN+rVV10 at one k-point, without spin. A cell counts as relaxed if no force is over 0.15 eV/Å. A learned potential proposes how the ions follow a strain or a field, and directions in which it slides are pinned. That can leave one cell's modulus a fifth too high. The moduli are Voigt's averages, an upper bound. Neighbours are counted within 1.32 times the cation's usual distance to its three nearest anions, and their means are over the cations. The mean bond length averages each kind of bond's median. The formation energy is from the elements' crystals and molecules, whose runs had their own cutoff and k-meshes, with no correction. The electrons' responses are plain r²SCAN's. The spectrum is of independent electrons on a finer mesh, with the empty bands raised by HSE06's shift. Tauc's line is fitted where α is 30,000 to 200,000 per cm, and no gap is given where it ends well below the cells' lowest transitions. The index is at 633 nm, from ε∞ in a finite field, with that spectrum's dispersion.", "check_against_measurements": {"summary": "Against measurements on dense films and bulk glasses of oxides and oxynitrides, this method's mean error, and its root-mean-square error in a change, were: density 1% low and 5% (45 cases); Young's modulus 18% low and 21% (29 cases); index 1% high and 3% (34 cases); dielectric constant κ 3% low and 37% (76 cases); Tauc gap 13% low and 23% (31 cases, and 1 with no value). Over amorphous materials of all sorts, they were 1% high and 2% for 50 bond lengths, and 1% high and 13% for 53 coordination numbers. No formation energy or thermal conductivity was compared.", "properties": {"density": {"bar": "met", "least_change_taken_as_resolved": "12%"}, "Young's modulus": {"bar": "missed, with an error in a change of 21% (23% among films), against a bar of 11% and 64% for predicting no change", "least_change_taken_as_resolved": "26%"}, "refractive index": {"bar": "missed, with an error in a change of 4.1% among films, against a bar of 3.5% and 19% for predicting no change", "least_change_taken_as_resolved": "7%"}, "dielectric constant κ": {"bar": "missed, with an error in a change of 37% (45% among films), against a bar of 15% and 90% for predicting no change", "least_change_taken_as_resolved": "45%"}, "Tauc gap": {"bar": "missed, with an error in a change of 23%, against a bar of 9% and 39% for predicting no change", "least_change_taken_as_resolved": "26%"}, "mean bond length": {"bar": "missed, with an error in a change of 2.7% among films, against a bar of 2% and 22% for predicting no change", "least_change_taken_as_resolved": "4%"}, "mean coordination number": {"bar": "missed, with an error in a change of 13% (15% among films), against a bar of 10% and 69% for predicting no change", "least_change_taken_as_resolved": "17%"}}}, "atoms_in_the_cell": {"Al": 35, "Na": 9, "O": 57}, "density_g_per_cm3": 2.804, "youngs_modulus_gpa": 110.864, "mean_coordination": 4.545, "mean_bond_length_angstrom": 1.941, "formation_energy_ev_per_atom": -3.053, "static_dielectric_constant": 8.252, "refractive_index": 1.604, "tauc_gap_ev": 5.245, "bulk_modulus_gpa": 79.142, "shear_modulus_gpa": 43.767, "electronic_dielectric_constant": 2.535, "hse06_gap_between_levels_at_gamma_ev": 5.14, "failures": [], "structure_from_the_learned_potential": {"cubic_cell_side_angstrom": 10.7, "positions_angstrom": {"Al": [[9.899, 1.516, 10.058], [1.43, 3.696, 9.473], [4.217, 7.476, 2.109], [4.698, 3.538, 10.096], [1.32, 8.781, 2.683], [0.268, 6.589, 4.147], [8.775, 9.689, 8.809], [8.497, 4.091, 6.492], [6.74, 0.076, 2.07], [0.809, 4.691, 6.807], [2.056, 5.981, 0.274], [6.312, 6.128, 7.484], [2.956, 7.133, 5.483], [9.108, 4.364, 3.384], [5.721, 7.096, 4.358], [6.905, 1.341, 9.753], [2.251, 7.642, 8.149], [3.615, 10.122, 6.4], [1.026, 3.411, 4.238], [4.847, 6.592, 9.968], [0.336, 8.697, 10.011], [1.271, 0.199, 4.814], [2.928, 2.175, 6.324], [9.993, 6.773, 1.512], [2.478, 3.143, 1.549], [3.324, 9.155, 0.224], [0.82, 0.467, 1.593], [10.284, 8.648, 6.634], [9.005, 2.019, 2.462], [5.656, 3.085, 7.291], [7.249, 7.419, 2.241], [4.402, 1.1, 1.156], [4.51, 10.075, 4.046], [8.193, 6.663, 5.493], [3.269, 4.933, 7.843]], "Na": [[9.629, 6.403, 8.876], [6.536, 1.444, 5.049], [6.859, 8.617, 10.355], [7.543, 4.45, 0.395], [4.311, 4.705, 3.167], [9.059, 9.473, 3.775], [6.434, 9.144, 7.198], [10.594, 1.402, 7.204], [2.143, 0.53, 9.3]], "O": [[8.029, 5.628, 7.314], [6.471, 7.062, 6.006], [7.251, 2.927, 6.655], [8.681, 9.004, 7.197], [4.693, 7.967, 0.37], [5.465, 5.043, 10.409], [2.314, 6.218, 6.911], [1.534, 1.927, 5.159], [2.265, 1.405, 1.469], [3.141, 6.174, 1.586], [4.259, 6.221, 4.851], [5.074, 4.817, 7.524], [8.312, 6.564, 1.168], [6.247, 1.072, 0.691], [10.112, 3.603, 6.757], [4.196, 2.889, 0.975], [3.126, 6.314, 9.335], [7.086, 9.11, 1.827], [10.275, 5.527, 2.79], [4.617, 2.416, 6.08], [1.616, 4.252, 0.446], [7.621, 7.458, 3.964], [2.228, 8.746, 9.6], [0.539, 6.915, 0.223], [2.335, 3.654, 3.158], [5.676, 2.472, 9.022], [1.755, 7.629, 4.252], [3.235, 8.452, 6.812], [0.194, 10.084, 5.867], [10.164, 0.007, 9.155], [10.135, 2.866, 3.63], [5.886, 7.243, 8.728], [2.329, 3.727, 6.84], [8.366, 2.276, 9.885], [7.978, 0.761, 3.1], [0.651, 2.213, 9.431], [2.919, 8.814, 1.938], [2.906, 10.283, 4.732], [8.395, 4.95, 4.88], [3.211, 3.661, 9.158], [10.077, 1.389, 1.172], [3.91, 0.017, 10.612], [0.78, 9.624, 0.811], [0.795, 5.03, 8.576], [7.226, 10.475, 9.051], [10.487, 7.917, 2.771], [9.26, 8.433, 9.939], [0.731, 10.451, 3.208], [9.909, 7.261, 5.505], [0.505, 8.039, 8.036], [5.227, 10.249, 5.668], [4.788, 8.439, 3.625], [0.772, 5.035, 5.021], [5.739, 6.505, 2.548], [8.116, 3.507, 2.26], [2.798, 0.682, 7.237], [5.051, 0.435, 2.759]]}}, "structure_relaxed_by_dft": {"cubic_cell_side_angstrom": 10.69, "positions_angstrom": {"Al": [[9.884, 1.519, 10.046], [1.427, 3.698, 9.467], [4.219, 7.468, 2.114], [4.697, 3.537, 10.091], [1.327, 8.775, 2.701], [0.271, 6.582, 4.143], [8.766, 9.678, 8.793], [8.494, 4.085, 6.485], [6.732, 0.077, 2.063], [0.807, 4.696, 6.807], [2.062, 5.974, 0.274], [6.311, 6.129, 7.481], [2.96, 7.118, 5.481], [9.09, 4.367, 3.373], [5.72, 7.086, 4.356], [6.892, 1.34, 9.736], [2.247, 7.628, 8.145], [3.608, 10.109, 6.395], [1.024, 3.414, 4.239], [4.846, 6.59, 9.962], [0.338, 8.682, 10.002], [1.263, 0.202, 4.808], [2.915, 2.177, 6.318], [9.99, 6.769, 1.506], [2.478, 3.146, 1.553], [3.312, 9.148, 0.23], [0.818, 0.467, 1.587], [10.273, 8.634, 6.625], [8.995, 2.017, 2.462], [5.654, 3.081, 7.281], [7.249, 7.411, 2.238], [4.386, 1.102, 1.159], [4.498, 10.067, 4.042], [8.187, 6.663, 5.495], [3.274, 4.927, 7.834]], "Na": [[9.605, 6.394, 8.879], [6.505, 1.453, 5.026], [6.862, 8.607, 10.346], [7.553, 4.438, 0.368], [4.33, 4.692, 3.159], [9.058, 9.467, 3.761], [6.426, 9.135, 7.198], [10.598, 1.404, 7.205], [2.125, 0.512, 9.285]], "O": [[8.027, 5.628, 7.304], [6.465, 7.062, 6.002], [7.246, 2.92, 6.642], [8.669, 8.968, 7.194], [4.687, 7.963, 0.376], [5.471, 5.041, 10.393], [2.313, 6.207, 6.908], [1.526, 1.926, 5.154], [2.268, 1.405, 1.48], [3.143, 6.164, 1.59], [4.261, 6.204, 4.846], [5.077, 4.816, 7.509], [8.309, 6.551, 1.165], [6.238, 1.07, 0.683], [10.111, 3.598, 6.745], [4.192, 2.892, 0.977], [3.129, 6.31, 9.329], [7.087, 9.101, 1.819], [10.27, 5.521, 2.785], [4.604, 2.42, 6.076], [1.611, 4.25, 0.452], [7.619, 7.45, 3.962], [2.228, 8.729, 9.59], [0.548, 6.913, 0.223], [2.34, 3.649, 3.165], [5.665, 2.471, 9.009], [1.757, 7.623, 4.254], [3.234, 8.437, 6.809], [0.184, 10.073, 5.859], [10.148, 0.016, 9.131], [10.125, 2.871, 3.624], [5.88, 7.248, 8.721], [2.317, 3.72, 6.853], [8.351, 2.282, 9.873], [7.967, 0.76, 3.103], [0.655, 2.21, 9.434], [2.917, 8.801, 1.944], [2.893, 10.269, 4.727], [8.386, 4.948, 4.875], [3.209, 3.673, 9.161], [10.062, 1.385, 1.17], [3.898, 0.019, 10.602], [0.789, 9.622, 0.795], [0.785, 5.034, 8.577], [7.216, 10.464, 9.034], [10.486, 7.911, 2.765], [9.253, 8.428, 9.931], [0.728, 10.442, 3.202], [9.904, 7.252, 5.495], [0.503, 8.03, 8.028], [5.218, 10.242, 5.663], [4.785, 8.43, 3.627], [0.778, 5.036, 5.019], [5.738, 6.499, 2.546], [8.103, 3.502, 2.252], [2.781, 0.68, 7.224], [5.041, 0.431, 2.753]]}}, "run_times": ["melt and quench on the learned potential PET-MAD-S 1.6 (with VASP's single points, to correct its pressure), 6 runs (100 to 101 atoms): 4,866 to 6,395 s each on 4 vCPUs (AMD EPYC, Intel Xeon).", "r²SCAN+rVV10 relaxation in VASP, 6 runs (100 to 101 atoms): 320 to 614 s each on 16 vCPUs (AMD EPYC, Intel Xeon).", "r²SCAN response to a field in VASP, 4 runs (100 to 101 atoms): 1,049 to 1,581 s each on 16 vCPUs (AMD EPYC).", "r²SCAN+rVV10 force constants in VASP, 4 runs (100 to 101 atoms): 866 to 1,132 s each on 16 vCPUs (AMD EPYC).", "r²SCAN+rVV10 elastic constants in VASP, 6 runs (100 to 101 atoms): 1,191 to 2,320 s each on 16 vCPUs (AMD EPYC, Intel Xeon).", "HSE06 levels in VASP, 4 runs (100 to 101 atoms): 139 to 165 s each on 16 vCPUs (AMD EPYC).", "r²SCAN optical spectrum in VASP, 4 runs (100 to 101 atoms): 482 to 588 s each on 16 vCPUs (AMD EPYC)."]}